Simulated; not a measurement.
{"material": "amorphous Si₆₁Ca₃₉ oxide", "family": "silicate glasses and oxynitrides", "design": {"base": "Si", "second": "Ca", "second_percent": 39, "third": null, "third_percent": 0, "fourth": null, "fourth_percent": 0, "nitrogen": 0}, "nominal_atomic_percent": {"Ca": 14.94, "O": 61.69, "Si": 23.37}, "method": "The learned potential PET-MAD-S 1.6 cooled 6 melts of about 100 atoms (starting temperature 3700 to 4300 K) at 82 to 94 K/ps, with its pressure corrected to DFT's, to 45% of their starting temperature, and then to 300 K in a few ps. r²SCAN+rVV10 then relaxed each glass's atoms and volume at 0 K. Springs kept the hot anions from pairing. So fast a quench leaves more disorder than a real glass has, and the composition may really crystallise or unmix. VASP then calculated the cells in r²SCAN+rVV10 at one k-point, without spin. A cell counts as relaxed if no force is over 0.15 eV/Å. A learned potential proposes how the ions follow a strain or a field, and directions in which it slides are pinned. That can leave one cell's modulus a fifth too high. The moduli are Voigt's averages, an upper bound. Neighbours are counted within 1.32 times the cation's usual distance to its three nearest anions, and their means are over the cations. The mean bond length averages each kind of bond's median. The formation energy is from the elements' crystals and molecules, whose runs had their own cutoff and k-meshes, with no correction. The electrons' responses are plain r²SCAN's. The spectrum is of independent electrons on a finer mesh, with the empty bands raised by HSE06's shift. Tauc's line is fitted where α is 30,000 to 200,000 per cm, and no gap is given where it ends well below the cells' lowest transitions. The index is at 633 nm, from ε∞ in a finite field, with that spectrum's dispersion.", "check_against_measurements": {"summary": "Against measurements on dense films and bulk glasses of oxides and oxynitrides, this method's mean error, and its root-mean-square error in a change, were: density 1% low and 5% (45 cases); Young's modulus 18% low and 21% (29 cases); index 1% high and 3% (34 cases); dielectric constant κ 3% low and 37% (76 cases); Tauc gap 13% low and 23% (31 cases, and 1 with no value). Over amorphous materials of all sorts, they were 1% high and 2% for 50 bond lengths, and 1% high and 13% for 53 coordination numbers. No formation energy or thermal conductivity was compared.", "properties": {"density": {"bar": "met", "least_change_taken_as_resolved": "12%"}, "Young's modulus": {"bar": "missed, with an error in a change of 21% (23% among films), against a bar of 11% and 64% for predicting no change", "least_change_taken_as_resolved": "26%"}, "refractive index": {"bar": "missed, with an error in a change of 4.1% among films, against a bar of 3.5% and 19% for predicting no change", "least_change_taken_as_resolved": "7%"}, "dielectric constant κ": {"bar": "missed, with an error in a change of 37% (45% among films), against a bar of 15% and 90% for predicting no change", "least_change_taken_as_resolved": "57%"}, "Tauc gap": {"bar": "missed, with an error in a change of 23%, against a bar of 9% and 39% for predicting no change", "least_change_taken_as_resolved": "26%"}, "mean bond length": {"bar": "missed, with an error in a change of 2.7% among films, against a bar of 2% and 22% for predicting no change", "least_change_taken_as_resolved": "4%"}, "mean coordination number": {"bar": "missed, with an error in a change of 13% (15% among films), against a bar of 10% and 69% for predicting no change", "least_change_taken_as_resolved": "17%"}}}, "density_g_per_cm3": {"mean": 2.724, "standard_error": 0.027, "cells": 6}, "youngs_modulus_gpa": {"mean": 69.479, "standard_error": 3.12, "cells": 5}, "refractive_index": {"mean": 1.612, "standard_error": 0.008, "cells": 4}, "static_dielectric_constant": {"mean": 8.157, "standard_error": 0.231, "cells": 4}, "tauc_gap_ev": {"mean": 6.564, "standard_error": 0.011, "cells": 4}, "mean_coordination": {"mean": 4.827, "standard_error": 0.035, "cells": 6}, "mean_bond_length_angstrom": {"mean": 2.004, "standard_error": 0.007, "cells": 6}, "formation_energy_ev_per_atom": {"mean": -3.148, "standard_error": 0.004, "cells": 6}, "reuss_lower_bound_on_youngs_modulus_gpa": 59.248, "neighbours": {"Ca": {"O": {"number": 6.089, "median_distance_angstrom": 2.393}}, "O": {"Ca": {"number": 1.473, "median_distance_angstrom": 2.393}, "Si": {"number": 1.524, "median_distance_angstrom": 1.629}}, "Si": {"O": {"number": 4.021, "median_distance_angstrom": 1.629}}}, "spectrum": {"note": "Near and below the gap it includes the defect states that so fast a quench leaves.", "photon_energy_ev": [5.6, 6.1, 6.6, 7.1, 7.6, 8.1, 8.6, 9.1, 9.6], "epsilon_2": [0.001, 0.01, 0.045, 0.116, 0.266, 0.547, 1.05, 1.572, 2.15]}, "notes_on_the_results": {"remarks": ["Cell 4 gave no elastic constants. They came out unstable, which this method's noise can cause.", "HSE06's highest filled and lowest empty levels at Γ, which may be a defect's, lie 5.84, 5.74, 5.29, 5.61 eV apart in the cells. It puts the six levels on each side of the gap 1.20 eV further apart, on average, than r²SCAN does.", "Tauc's line is fitted to the cells' mean r²SCAN spectrum of independent electrons, raised by that much, where α is 30,000 to 200,000 cm⁻¹. α first reaches 10,000 cm⁻¹ at 6.70 eV and 100,000 cm⁻¹ at 8.05 eV.", "The cells' own indices are 1.628, 1.622, 1.594, 1.604, and those cells' mean density is 2.742 g/cm³."]}, "run_times": ["melt and quench on the learned potential PET-MAD-S 1.6 (with VASP's single points, to correct its pressure), 6 runs (99 to 102 atoms): 5,402 to 8,675 s each on 4 vCPUs (AMD EPYC).", "r²SCAN+rVV10 relaxation in VASP, 6 runs (99 to 102 atoms): 236 to 1,159 s each on 16 vCPUs (AMD EPYC, Intel Xeon).", "r²SCAN response to a field in VASP, 4 runs (99 to 102 atoms): 1,653 to 2,050 s each on 16 vCPUs (AMD EPYC).", "r²SCAN+rVV10 force constants in VASP, 4 runs (99 to 102 atoms): 532 to 876 s each on 16 vCPUs (AMD EPYC).", "r²SCAN+rVV10 elastic constants in VASP, 5 runs (99 to 102 atoms): 711 to 1,221 s each on 16 vCPUs (AMD EPYC, Intel Xeon).", "HSE06 levels in VASP, 4 runs (99 to 102 atoms): 136 to 216 s each on 16 vCPUs (AMD EPYC, Intel Xeon).", "r²SCAN optical spectrum in VASP, 4 runs (99 to 102 atoms): 484 to 942 s each on 16 vCPUs (AMD EPYC, Intel Xeon).", "r²SCAN+rVV10 elastic constants in VASP, with no result: 933 s on 16 vCPUs (AMD EPYC)."]}